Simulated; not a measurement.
{"formula": "AgCuCdSiS4", "space_group": "I-4", "property": "point defect", "of": {"defect": "Al on Si's site"}, "method": {"name": "HSE06 supercell at one k-point, with the atoms held where r²SCAN left them after a search in PBEsol, and corrected for its size", "program": "VASP 6.6.1, with our DFT code for the band gap and the permittivities, and pydefect 0.10.1 for the correction", "known_error": "Only two deep acceptors' levels were checked, which were 0.06 and 0.13 eV deeper than measured."}, "notes": ["Charges from +1 to −1 were calculated, in a supercell of 48 atoms whose images lie 10.3 Å apart. There, at one mean-value k-point, away from Γ, VASP relaxed eight defect structures with PBEsol, and then, with r²SCAN, the best at each charge that the defect held. A relaxation stops, often at its first step in the second functional, once it is predicted to gain under 4 meV more in the first or 8 meV in the second, and that gain is counted. One that runs out of steps may have up to 50 meV left. The size correction (after Kumagai and Oba) uses a static permittivity of 8.5 to 9.9 by axis.", "Only the nearest neighbours are listed, so longer bonds may be left out.", "The remaining notes are on the crystal's structure and ground state.", "r²SCAN puts Cu's and Ag's filled d levels too high, so such a compound's gap is typically 0.6 to 1.1 eV too narrow, and can close."], "caution": "Some of these results are doubtful; see the notes after them.", "structure": {"cell": {"a": 5.555, "c": 10.663}, "sites": [["Ag", "2a", 0, 0, 0], ["Cu", "2b", 0, 0, 0.5], ["Cd", "2c", 0, 0.5, 0.25], ["Si", "2d", 0, 0.5, 0.75], ["S", "8g", 0.1992, 0.2644, 0.6291]], "relaxed_in": "r²SCAN", "starting_structure": "a calculated one from the Open Quantum Materials Database"}, "values": {"host_band_gap_eV": 2.12, "stable_charges": [0, -1], "transition_levels": [{"charges": "0/-1", "above_valence_band_eV": null, "below_conduction_band_eV": null}]}, "ground_state": {"method": "r²SCAN", "program": "our DFT code", "energy_above_hull_meV_per_atom": 11, "magnetic_order": "none"}, "notes_on_the_results": {"notes": ["VASP then ran HSE06 on two of the defect's structures and on the perfect cell, with the atoms held. Those are the states that were stable in r²SCAN or might become so, and the hybrid hasn't tested any other charge. The valence-band top is the perfect cell's highest level, moved by r²SCAN's step from its k-point to the true top, and the gap of 2.1 eV is HSE06's by our DFT code.", "A carrier that is widely spread in r²SCAN isn't shown to be localised in the hybrid. In so small a cell its exchange with itself and the size correction then make its level too deep, so that isn't settled. In our tests such acceptors came out 0.15 to 0.35 eV deeper than measured.", "As the Fermi level rises through the gap, the defect's charge goes from 0 to −1. (0/−1) isn't settled, and came out 0.35 eV above the valence-band top and 1.77 eV below the conduction-band bottom. No positive state was found to be stable in the gap.", "Counting from the valence-band top, the study from r²SCAN's energies, in the same gap, has (0/−1) at 0.17 eV.", "At a charge of −1, it has 4 S at 2.24 Å, where Si had 4 S at 2.14 Å. At a charge of 0, with one unpaired electron and 37% of the atoms' spin on two Cu and one S, it has 4 S at 2.25 Å, where Si had 4 S at 2.14 Å."]}, "run_times": {"this_property": ["Our DFT code, r²SCAN single point (8 atoms, 4×4×4 k-mesh): 8 s on 4 vCPUs (AMD EPYC).", "Our DFT code, HSE06 single point with band energies (8 atoms, 5×5×5 k-mesh, bands at 1 k-point): 57 s on 16 vCPUs (AMD EPYC).", "Our DFT code, r²SCAN single point with band energies (8 atoms, 128 k-points, bands at 4 k-points): 10 s on 4 vCPUs (AMD EPYC).", "Our DFT code, r²SCAN DFPT Γ-point phonons, permittivity and Born charges with their ground state (8 atoms, 128 k-points, further k-points of its own for the field's response): 43 s on 16 vCPUs (AMD EPYC).", "pydefect, finite-size charge corrections, 8 runs: 2 to 3 s each on 4 vCPUs (AMD EPYC), summing to 20 s.", "Its runs, timed or not, include those on the perfect crystal, and the semilocal search for the defect's structures."]}}